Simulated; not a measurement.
{"formula": "Tl3Sc2PuSe6", "space_group": "C2/m", "property": "altermagnetism and spin splitting", "method": {"name": "r²SCAN+rVV10", "program": "dft", "known_error": "Its classing of a given order agreed with a second analysis for all 137 antiferromagnets in our tests, so it is as sure as the calculated order and structure."}, "notes": ["These values belong to the calculated collinear order, which may well not be the real one, and another order would have others.", "The values leave out spin–orbit coupling.", "The remaining notes are on the crystal's structure and ground state.", "A partly filled 5f shell has several states in r²SCAN, and a calculation can end in one that is up to 0.1 eV per atom above the lowest, with another gap and another ranking of the magnetic orders.", "The moments on plutonium are the spins alone, without the orbital moment, which opposes the spin and is usually as large or larger. The real moments on plutonium, and their order, may be quite different, or they may vanish. With five 5f electrons plutonium's real moment is about 1 μB at most, and with six it is zero, so a larger spin here doesn't mean a larger real moment.", "r²SCAN puts the filled 5f levels of plutonium too high and the empty ones too low, so the real gap may be much wider than r²SCAN's.", "r²SCAN+rVV10 can choose the wrong magnetic order, or give one to a crystal that really has none."], "caution": "The crystal's structure or ground state is in some doubt; see the notes after the results.", "values": {"is_altermagnet": false, "largest_spin_moment_within_a_sphere_μB": 4.79}, "structure": {"cell": {"a": 7.006, "b": 12.123, "c": 7.985, "beta": 106.98}, "sites": [["Tl", "2a", 0, 0, 0], ["Tl", "4g", 0, 0.3386, 0], ["Sc", "4h", 0, 0.167, 0.5], ["Pu", "2d", 0, 0.5, 0.5], ["Se", "4i", 0.2143, 0, 0.6966], ["Se", "8j", 0.2429, 0.3243, 0.7014]], "relaxed_in": "r²SCAN+rVV10", "starting_structure": "a calculated one from the Alexandria database"}, "ground_state": {"method": "r²SCAN+rVV10", "program": "dft", "energy_above_hull_meV_per_atom": 8, "magnetic_order": "antiferromagnetic"}, "notes_on_the_results": {"notes": ["In the calculated order, spins are opposed in 2/3 of the Pu–Pu pairs at 7.00 Å and in none at 7.98 Å. The real crystal's pattern can be another.", "It isn't an altermagnet, since a translation takes one spin's atoms to the other's, which makes the two spins' bands the same at every k-point. None of the orders that were searched is one.", "The remaining notes are on the crystal's structure and ground state.", "In its magnetic order, a distortion strains the crystal by up to 0.3%, which is averaged out in the structure that is given.", "The ground state's band edges weren't searched for again with spin–orbit coupling, so its gap with that may be too wide."]}}